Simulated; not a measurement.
{"fragment": "CH3CH2O", "formula": "C2H5O", "face": "W(110)", "about": "Part of a network of reactions for the thermal atomic layer deposition of W on itself. The slab was cut from the crystal at rev-vdW-DF2's lattice (a = 3.172 Å), and is 6.7 Å thick, with its lowest 50% of atoms held. In rev-vdW-DF2's tests of this slab with Cl, CO and an adatom, a finer k-mesh than the energies' moved an energy of adsorption by up to 0.04 eV (2.1%), a wider cell (where the site was the same) by 0.010 eV (0.5%), and more held layers by 0.02 eV (0.8%), where the percentages are of those energies' mean size.", "method": "Plane-wave PAW DFT. rev-vdW-DF2 made the structures and vibrations, from starts that learned potentials proposed, and r²SCAN+rVV10, optB88-vdW and RPBE are single points on those structures. optB88-vdW is close kin to rev-vdW-DF2, so their agreement shows little, and RPBE has no dispersion, so it binds large fragments too weakly. A star marks what is adsorbed. Each fragment is alone in its cell on a clean face, where a film that grows is crowded and rough. Energies are electronic, with no zero-point energy unless they say so. The slab is W64, with its lowest 32 atoms held, in a cell of 1.14 nm² by 25 Å, with a dipole correction. Its k-mesh is 3×3 for structures and 3×3 for energies, which are extrapolated from a Gaussian smearing of 0.2 eV. Each energy had a search for lower electronic states. rev-vdW-DF2's also tested for a magnet, and the other methods have spin only where it found one. Free molecules and solids were relaxed in rev-vdW-DF2 too, in cells and meshes of their own, and each method has one cutoff for them and the slab. Atoms count as bonded within 1.22 times the sum of their covalent radii plus 0.1 Å, and hollows of different stacking aren't told apart. Wavenumbers are with the slab held still, so by the reduced mass the stretch of a bond to one of its atoms is too low, by up to about half where that atom is much the lighter.", "search": "The learned potential PET-MAD relaxed 112 starts, which were made by docking it at random sites. It then tried 64 changes to the lowest. Another learned potential relaxed 144 more starts. DFT relaxed 5 of the proposed structures.", "known_errors": ["Against 9 binding energies of H, O and small molecules on Ru, Rh and Ir, derived from measurements, the mean absolute error was 0.33 eV (29% of the mean size) in rev-vdW-DF2, 0.49 (43%) in r²SCAN+rVV10, 0.33 (29%) in optB88-vdW and 0.29 (25%) in RPBE. In rev-vdW-DF2, all of them were too strong. RPBE's error is mostly that of NH₃ and two alkanes, which it binds too weakly or not at all. In rev-vdW-DF2, 7 differences between them of over 0.2 eV (0.61 on average) were 25% off, and 100% had the right sign. So rev-vdW-DF2 missed our pass mark (0.2 eV and 25%, with differences under 50% off and 85% right in sign). Trends between faces are barely tested. No measured case had a halogen, a precursor or a large ligand, or was on Mo or a compound.", "A random 75 early fragments were searched again, about three times as hard and from another seed. In rev-vdW-DF2 that found a state over 0.1 eV lower (3% of a mean formation energy) in 6 of them, by at most 0.8 eV. The larger ones among them had had about 50 to 65 starts on PET-MAD, where later ones have 112."], "first_starts_that_became_something_else_on_PET-MAD": {"HCHO* + CH3*": 1, "CH3CHO* + H*": 1}, "formation_energy_eV": {"reaction": "2 CH4(g) + H2O(g) → CH3CH2O* + 2.5 H2(g)", "rev-vdW-DF2": -0.09, "r²SCAN+rVV10": -0.12, "optB88-vdW": -0.18, "RPBE": 1.04, "range": "1.22 eV, 341% of their mean size (0.09 eV without RPBE)", "signs": "differ, but only by RPBE's"}, "in_rev-vdW-DF2": {"bonded": "O to 3 W", "bonds_to_the_slab_Å": {"O8–W(s)": [2.12, 2.24, 2.24]}, "own_bonds_Å": {"C1–H2": 1.1, "C1–H3": 1.1, "C1–H4": 1.1, "C1–C5": 1.51, "C5–H6": 1.1, "C5–H7": 1.1, "C5–O8": 1.47}, "bader_charge_e": -0.63, "bader_charges_e": {"C1": 0.02, "H2": 0.02, "H3": 0.01, "H4": 0.01, "C5": 0.41, "H6": 0.03, "H7": 0.03, "O8": -1.16}, "work_function_eV": {"clean": 5.02, "with_it": 4.36}, "d_band_centre_of_the_bonded_atoms_when_clean_eV": 0.0, "largest_move_of_a_slab_atom_Å": 0.08, "wavenumbers_cm-1": "44 74 115 224 229 279 316 503 790 830 973 1073 1128 1251 1330 1357 1425 1433 1449 2930 2941 2984 3008 3014", "poses_and_their_eV_above_it_on_the_structures_mesh": [["O to 3 W", 0.0], ["O to 1 W", 0.48]], "structure_Å": "C1 0.00 0.00 3.51; H2 0.08 -0.05 4.60; H3 -0.98 -0.42 3.22; H4 0.04 1.06 3.21; C5 1.13 -0.78 2.88; H6 1.10 -1.85 3.15; H7 2.12 -0.37 3.15; O8 1.05 -0.72 1.42; W(s) -0.49 -1.58 0.04; W(s) 2.34 -1.64 0.01; W(s) 1.34 1.01 0.04"}, "run_times": ["a search for a fragment's poses with the learned potential PET-MAD (72 atoms): 226 s on 16 vCPUs (Intel Xeon).", "relaxations with a learned potential, and not DFT (72 atoms): 19 s on one shared H100.", "rev-vdW-DF2 relaxation of a slab, 6 runs (64 to 72 atoms): 78 to 856 s each on 16 vCPUs (AMD EPYC, Intel Xeon).", "rev-vdW-DF2 single point on a slab, with a search for lower electronic states, 3 runs (64 to 72 atoms): 122 to 371 s each on 16 vCPUs (AMD EPYC, Intel Xeon).", "r²SCAN+rVV10 single point on a slab, with a search for lower electronic states, 2 runs (64 to 72 atoms): 151 to 271 s each on 16 vCPUs (AMD EPYC).", "optB88-vdW single point on a slab, with a search for lower electronic states, 2 runs (64 to 72 atoms): 45 to 93 s each on 16 vCPUs (AMD EPYC).", "RPBE single point on a slab, with a search for lower electronic states, 2 runs (64 to 72 atoms): 29 to 54 s each on 16 vCPUs (AMD EPYC).", "rev-vdW-DF2 force constants of an adsorbate by finite differences in the DFT code, 2 runs (72 atoms): 864 to 1,476 s each on 16 vCPUs (AMD EPYC, Intel Xeon)."]}